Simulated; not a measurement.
{"material": "amorphous Si₆₅N₂₉O₆ at 2.577 g/cm³", "family": "covalent amorphous films", "design": {"base": "Si", "second": "O", "second_percent": 6, "third": "N", "third_percent": 29, "fourth": null, "fourth_percent": 0, "packing": 98}, "nominal_atomic_percent": {"N": 29.0, "O": 6.0, "Si": 65.0}, "method": "One cell of this glass, which learned potentials quenched from the melt and DFT then relaxed. One cell's values scatter about the glass's. Springs hindered gas molecules from forming while it was hot, and where there is Si they also hinder any O from bonding to C or H. The density is an input. So fast a quench leaves far more dangling bonds than a real film has, and the composition may really crystallise or unmix. VASP then calculated the cells in r²SCAN+rVV10 at one k-point, without spin. A cell counts as relaxed if no force is over 0.15 eV/Å. A learned potential proposes how the ions follow a strain or a field, and directions in which it slides are pinned. That can leave one cell's modulus a fifth too high. The moduli are Voigt's averages, an upper bound. Neighbours are counted within 0.4 Å of the sum of their covalent radii but not across four-membered rings, and their means are over the atoms other than hydrogen. The mean bond length averages each kind of bond's median, and leaves out bonds to hydrogen. The formation energy is from the elements' crystals and molecules, whose runs had their own cutoff and k-meshes, with no correction. The electrons' responses are plain r²SCAN's. The spectrum is of independent electrons on a finer mesh, with the empty bands raised by HSE06's shift. The index is at 633 nm, from ε∞ in a finite field, with that spectrum's dispersion. A defect's absorption can pull a cell's index below √ε∞.", "check_against_measurements": {"summary": "Against measurements on deposited films, at their measured densities, this method's mean error, and its root-mean-square error in a change, were: Young's modulus 15% high and 31% (9 cases, and 4 with no value); index 31% high and 76% (10 cases, and 7 with no value); dielectric constant κ 4% low and 23% (13 cases, and 1 with no value). Over amorphous materials of all sorts, they were 1% high and 2% for 50 bond lengths, and 1% high and 13% for 53 coordination numbers. The index did no better than predicting no change. No formation energy or thermal conductivity was compared.", "properties": {"Young's modulus": {"bar": "missed, with an error in a change of 31%, against a bar of 22% and 143% for predicting no change", "least_change_taken_as_resolved": "37%"}, "dielectric constant κ": {"bar": "missed, with an error in a change of 23%, against a bar of 15% and 40% for predicting no change", "least_change_taken_as_resolved": "27%"}, "mean bond length": {"bar": "missed, with an error in a change of 2.7% among films, against a bar of 2% and 22% for predicting no change", "least_change_taken_as_resolved": "4%"}, "mean coordination number": {"bar": "missed, with an error in a change of 13% (15% among films), against a bar of 10% and 69% for predicting no change", "least_change_taken_as_resolved": "17%"}}, "failed": {"refractive index": "an error in a change of 76%, against a bar of 3.5% and 18% for predicting no change"}}, "atoms_in_the_cell": {"N": 30, "O": 6, "Si": 67}, "density_g_per_cm3": 2.577, "youngs_modulus_gpa": 144.122, "mean_coordination": 3.553, "mean_bond_length_angstrom": 2.002, "formation_energy_ev_per_atom": -0.611, "pressure_gpa": 1.634, "bulk_modulus_gpa": 94.631, "shear_modulus_gpa": 57.826, "failures": [], "structure_from_the_learned_potential": {"cubic_cell_side_angstrom": 11.561, "positions_angstrom": {"N": [[8.93, 7.496, 3.517], [5.67, 3.424, 1.837], [1.563, 6.715, 0.023], [6.854, 2.503, 4.268], [0.971, 5.72, 8.772], [7.595, 1.955, 11.427], [0.015, 4.533, 6.355], [11.537, 6.426, 3.924], [10.529, 6.229, 10.694], [9.181, 2.761, 5.786], [0.289, 1.791, 10.234], [2.764, 4.902, 6.784], [2.947, 6.421, 4.486], [0.941, 7.007, 6.362], [6.799, 4.494, 6.386], [9.376, 0.26, 9.693], [1.089, 4.305, 11.17], [4.576, 2.884, 7.094], [10.941, 7.976, 1.654], [4.482, 4.097, 4.455], [10.091, 3.49, 11.485], [9.659, 6.614, 5.997], [10.145, 0.924, 0.632], [9.808, 5.384, 1.826], [1.572, 4.961, 2.377], [1.971, 7.835, 2.41], [10.973, 3.564, 3.814], [8.492, 4.797, 4.183], [8.782, 2.731, 2.263], [0.653, 2.354, 1.554]], "O": [[5.753, 5.383, 11.499], [6.597, 6.31, 9.213], [3.523, 4.622, 0.59], [4.86, 5.916, 2.476], [6.242, 3.905, 9.231], [8.145, 5.078, 10.971]], "Si": [[4.469, 11.5, 5.353], [10.88, 3.197, 5.545], [11.354, 9.585, 4.873], [6.144, 10.398, 4.202], [4.621, 1.146, 7.432], [6.188, 1.924, 1.022], [4.549, 5.772, 4.089], [4.488, 0.619, 11.457], [6.713, 5.102, 10.243], [11.268, 6.091, 5.594], [9.616, 5.126, 0.091], [1.009, 8.055, 0.997], [0.711, 9.098, 9.184], [9.541, 1.053, 5.83], [11.463, 0.746, 1.797], [7.791, 3.611, 5.233], [8.152, 10.924, 3.094], [0.603, 5.769, 10.429], [1.624, 6.405, 3.348], [9.3, 10.648, 8.394], [10.305, 6.818, 2.703], [1.284, 0.344, 5.218], [10.107, 9.168, 0.658], [3.201, 0.615, 9.219], [0.911, 3.407, 2.942], [3.927, 1.138, 3.454], [7.903, 9.907, 1.035], [9.523, 4.106, 2.986], [9.808, 7.689, 7.354], [6.275, 10.715, 10.951], [0.169, 2.946, 11.52], [2.582, 6.544, 6.188], [6.331, 7.893, 9.014], [6.143, 3.458, 7.628], [9.106, 2.299, 0.642], [2.977, 9.749, 9.065], [2.873, 9.142, 3.075], [7.907, 11.316, 6.726], [0.425, 7.2, 8.005], [5.722, 8.078, 6.844], [7.73, 0.808, 10.096], [3.497, 11.111, 1.795], [8.408, 6.419, 4.777], [0.066, 1.277, 6.869], [10.803, 0.444, 10.65], [7.608, 1.63, 2.945], [10.256, 7.921, 10.294], [6.305, 6.13, 5.712], [8.501, 8.586, 9.0], [9.134, 9.061, 4.306], [3.469, 8.617, 6.965], [4.866, 8.969, 10.365], [7.335, 9.309, 5.793], [5.046, 9.379, 2.499], [10.837, 0.157, 4.023], [6.131, 8.4, 0.749], [1.274, 4.416, 7.647], [4.98, 4.843, 1.231], [3.571, 3.622, 5.901], [0.519, 10.419, 0.336], [2.032, 5.162, 0.748], [2.645, 10.002, 5.23], [1.22, 2.045, 8.765], [11.114, 9.825, 7.228], [2.25, 2.285, 4.495], [5.344, 2.929, 3.504], [6.846, 1.29, 8.017]]}}, "structure_relaxed_by_dft": {"cubic_cell_side_angstrom": 11.561, "positions_angstrom": {"N": [[8.939, 7.495, 3.545], [5.642, 3.398, 1.868], [1.542, 6.742, 11.542], [6.877, 2.5, 4.284], [0.887, 5.681, 8.719], [7.583, 1.96, 11.423], [0.079, 4.448, 6.26], [11.528, 6.46, 3.892], [10.517, 6.246, 10.665], [9.261, 2.777, 5.75], [0.263, 1.807, 10.241], [2.773, 4.937, 6.783], [2.944, 6.431, 4.472], [0.925, 6.992, 6.328], [6.819, 4.531, 6.368], [9.337, 0.254, 9.723], [1.075, 4.329, 11.149], [4.584, 2.888, 7.064], [10.907, 7.99, 1.607], [4.529, 4.148, 4.478], [10.083, 3.517, 11.491], [9.668, 6.544, 6.018], [10.152, 0.957, 0.64], [9.736, 5.439, 1.781], [1.571, 5.011, 2.335], [1.945, 7.874, 2.401], [10.954, 3.665, 3.677], [8.481, 4.794, 4.165], [8.745, 2.753, 2.238], [0.679, 2.368, 1.536]], "O": [[5.745, 5.224, 11.461], [6.481, 6.246, 9.17], [3.499, 4.594, 0.554], [4.792, 5.879, 2.436], [6.282, 3.832, 9.186], [8.148, 5.109, 10.879]], "Si": [[4.447, 11.491, 5.369], [10.919, 3.193, 5.336], [11.268, 9.688, 5.065], [6.137, 10.414, 4.212], [4.634, 1.147, 7.423], [6.207, 1.912, 1.047], [4.547, 5.813, 4.059], [4.566, 0.554, 11.519], [6.697, 5.047, 10.195], [11.285, 6.05, 5.547], [9.591, 5.15, 0.053], [0.991, 8.08, 0.983], [0.805, 9.026, 9.228], [9.68, 1.084, 5.846], [11.479, 0.76, 1.77], [7.821, 3.604, 5.236], [8.128, 10.923, 3.099], [0.585, 5.778, 10.395], [1.625, 6.439, 3.323], [9.231, 10.623, 8.448], [10.287, 6.842, 2.67], [1.3, 0.527, 5.297], [10.016, 9.19, 0.632], [3.279, 0.612, 9.279], [0.924, 3.462, 2.878], [3.89, 1.169, 3.518], [7.8, 9.881, 1.063], [9.464, 4.15, 2.911], [9.797, 7.639, 7.34], [6.347, 10.68, 10.906], [0.161, 2.965, 11.514], [2.591, 6.579, 6.18], [6.259, 7.85, 9.059], [6.167, 3.449, 7.573], [9.094, 2.313, 0.625], [3.084, 9.731, 9.146], [2.889, 9.155, 3.093], [7.986, 11.349, 6.674], [0.443, 7.2, 7.97], [5.705, 8.097, 6.87], [7.673, 0.835, 10.063], [3.597, 11.105, 1.872], [8.403, 6.402, 4.774], [0.084, 0.842, 7.181], [10.779, 0.456, 10.656], [7.637, 1.62, 2.974], [10.225, 7.936, 10.265], [6.3, 6.166, 5.685], [8.435, 8.542, 8.948], [9.112, 9.059, 4.319], [3.443, 8.667, 6.965], [4.892, 8.892, 10.524], [7.322, 9.319, 5.814], [5.077, 9.263, 2.576], [10.947, 0.241, 4.034], [6.205, 8.112, 0.944], [1.287, 4.382, 7.611], [4.955, 4.791, 1.215], [3.588, 3.667, 5.896], [0.452, 10.411, 0.359], [2.032, 5.199, 0.705], [2.564, 10.044, 5.239], [1.266, 2.003, 8.821], [11.225, 10.075, 7.454], [2.22, 2.421, 4.517], [5.345, 2.926, 3.546], [6.899, 1.304, 7.936]]}}, "run_times": ["melt and quenches on learned NEPs in LAMMPS, and an anneal on PET-MAD-S 1.6, 6 runs (97 to 103 atoms): 4,252 to 5,616 s each on 4 vCPUs (AMD EPYC).", "r²SCAN+rVV10 relaxation in VASP, 6 runs (97 to 103 atoms): 368 to 1,013 s each on 16 vCPUs (AMD EPYC, Intel Xeon).", "r²SCAN response to a field in VASP, 4 runs (97 to 103 atoms): 1,818 to 2,757 s each on 16 vCPUs (AMD EPYC).", "r²SCAN response to a field in VASP (again, by damped steps, as the Born charges had missed their sum rule) (97 atoms): 7,304 s on 16 vCPUs (AMD EPYC).", "r²SCAN+rVV10 force constants in VASP, 4 runs (97 to 103 atoms): 505 to 644 s each on 16 vCPUs (AMD EPYC, Intel Xeon).", "r²SCAN+rVV10 elastic constants in VASP, 6 runs (97 to 103 atoms): 502 to 1,571 s each on 16 vCPUs (AMD EPYC, Intel Xeon).", "HSE06 levels in VASP, 4 runs (97 to 103 atoms): 68 to 137 s each on 16 vCPUs (AMD EPYC, Intel Xeon).", "r²SCAN optical spectrum in VASP, 4 runs (97 to 103 atoms): 257 to 1,072 s each on 16 vCPUs (AMD EPYC, Intel Xeon)."]}